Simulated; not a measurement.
{"formula": "ScNi5P2", "space_group": "Immm", "property": "relaxed structure and formation energy", "method": {"name": "r²SCAN", "program": "dft", "known_error": "On magnetic metals in our tests, it missed measured formation enthalpies by 0.08 eV per atom and volumes by 2% on average. Its competing phases and elements may have used any of our builds. Put on one zero, their energies agreed within 0.13 meV per atom in nine of ten, but about one magnetic run in fifty ended in another state."}, "notes": ["A learned potential took the relaxation's first steps, and DFT finished it. No distortion of lower symmetry was looked for, except any that an order of spins or orbitals brings, so the crystal may be unstable against one.", "The hull is built from a list of measured and predicted phases of these elements, in the same method. Most of those were relaxed by a learned potential and then loosely by DFT, which in a few left the potential's cell as it was.", "In our tests the cohesive energies of 22 transition metals missed by 0.4 eV per atom on average, and a compound carries its elements' errors in proportion.", "The states at the Fermi level are averaged over about 0.1 eV.", "A label such as Ni1 counts that element's sites, in the structure's order.", "The formation energy is relative to hcp Sc (ferromagnetic in r²SCAN, unlike the real metal; the moments lower that metal by about 40 meV per Sc atom), ferromagnetic fcc Ni and black P (measured enthalpies usually start from red P or else from white P, which lies higher).", "Our list of phases has no other structure of this formula, so none was compared."], "caution": "Some of these results are doubtful; see the notes after them.", "structure": {"cell": {"a": 3.555, "b": 6.402, "c": 8.528}, "sites": [["Sc", "2a", 0, 0, 0], ["Ni", "2d", 0.5, 0, 0.5], ["Ni", "8l", 0, 0.1911, 0.3496], ["P", "4j", 0.5, 0, 0.2468]], "relaxed_in": "r²SCAN", "before_relaxation": {"source": "a calculated one from the Alexandria database", "space_group": "Immm", "cell": {"a": 3.59, "b": 6.472, "c": 8.574}, "sites": [["Sc", "2a", 0, 0, 0], ["Ni", "2d", 0.5, 0, 0.5], ["Ni", "8l", 0, 0.1912, 0.3492], ["P", "4j", 0.5, 0, 0.2463]]}}, "values": {"formation_energy_eV_per_atom": -0.715, "energy_above_hull_meV_per_atom": 38, "cohesive_energy_eV_per_atom": 4.97, "band_gap_eV": 0.0, "states_at_fermi_level_per_eV_per_atom": 0.65, "unenhanced_sommerfeld_coefficient_mJ_per_K2_per_mol_of_atoms": 1.54, "density_g_per_cm3": 6.85, "volume_Å3_per_atom": 12.13, "magnetic_order": "ferromagnetic", "kind_of_order_is_decided_in_this_method": false, "net_moment_μB_per_formula_unit": 0.97, "dimensions_of_bonding": 3, "is_polar": false, "nearest_neighbours_Å": {"Ni–P": 2.14, "Sc–P": 2.75}, "neighbours": {"Sc": "4 P at 2.75 Å, 14 Ni (8 at 2.95, 2 at 3.20 and 4 at 3.22 Å) and 2 Sc at 3.55 Å", "Ni1": "2 P at 2.16 Å (180° apart), 8 Ni at 2.51 Å and 2 Sc at 3.20 Å", "Ni2": "3 P (1 at 2.14 and 2 at 2.33 Å), 6 Ni (1 at 2.45, 2 at 2.51 and 3 at 2.57 Å) and 3 Sc (2 at 2.95 and 1 at 3.22 Å)", "P": "7 Ni (2 at 2.14, 1 at 2.16 and 4 at 2.33 Å) and 2 Sc at 2.75 Å"}, "lowest_mixture_of_other_formulas": [{"formula": "ScNi4P2", "space_group": "P4_2/mnm", "share_of_atoms": 0.875, "formation_energy_eV_per_atom": -0.86, "structure_is_by_analogy": true}, {"formula": "Ni", "share_of_atoms": 0.125}], "energy_above_that_mixture_meV_per_atom": 38}, "notes_on_the_results": {"notes": ["Through its 4 P, Sc shares edges with 2 Sc and 4 Ni, and corners with 20 Ni. Through its 2 P, Ni1 shares corners with 4 Sc and 12 Ni (Ni–P–Ni 68 to 113°). Through its 3 P, Ni2 shares edges with 1 Sc and 3 Ni, and corners with 4 Sc and 12 Ni (Ni–P–Ni 68 to 136°).", "The relaxed crystal is itself among the listed phases, one from Alexandria.", "The magnetic order is undecided, since the lowest states are too close to rank with confidence. DFT often gives a metal weak moments that the real one lacks, so this one's may not be real."]}, "run_times": {"relaxation_and_ground_state": ["The learned potential PET-OMat, first guess at the structure, which DFT may not use (8 atoms): 10 s on 4 vCPUs (AMD EPYC).", "r²SCAN single point, 11 runs (8 atoms): from 9 s (320 k-points, light settings) to 38 s (320 k-points, spin-polarised, light settings) on 4 vCPUs (AMD EPYC), summing to 3.3 min.", "r²SCAN single point, 3 runs (spin-polarised): from 11 s to 20 s (both of those: 16 atoms, 160 k-points, light settings) on 16 vCPUs (AMD EPYC), summing to 46 s.", "r²SCAN relaxation, 2 runs (8 atoms): 12 s (864 k-points, 5 steps) and 13 s (432 k-points, spin-polarised, 6 steps) on 16 vCPUs (AMD EPYC).", "r²SCAN single point, 4 runs (16 atoms, 180 k-points, spin-polarised, light settings): 34 to 38 s each on 16 vCPUs (AMD EPYC), summing to 2.4 min.", "r²SCAN single point with band energies (8 atoms, 864 k-points, bands at 356 k-points, spin-polarised): 21 s on 16 vCPUs (AMD EPYC).", "Together these used 77 vCPU-minutes."]}}